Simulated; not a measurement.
{"formula": "KAgHfTe2Se", "space_group": "P2_1/m", "property": "point defect", "of": {"defect": "F on Se's site"}, "method": {"name": "HSE06 supercell at one k-point, with the atoms held where r²SCAN+rVV10 left them after a search in PBEsol, and corrected for its size", "program": "VASP 6.6.1, with our DFT code for the band gap and the permittivities, and pydefect 0.10.1 for the correction"}, "notes": ["Only the nearest neighbours are listed, so longer bonds may be left out.", "A shallow level's depth isn't the hybrid's own, since the model takes its mass and permittivity from the study in r²SCAN.", "The remaining notes are on the crystal's structure and ground state.", "r²SCAN+rVV10 puts Cu's and Ag's filled d levels too high, so such a compound's gap is typically 0.6 to 1.1 eV too narrow, and can close."], "caution": "Some of these results are doubtful; see the notes after them.", "values": {"host_band_gap_eV": 0.62, "stable_charges": [1, 0], "transition_levels": [{"charges": "+1/0", "above_valence_band_eV": 0.59, "below_conduction_band_eV": 0.03, "kind": "shallow donor"}]}, "structure": {"cell": {"a": 8.557, "b": 4.096, "c": 10.297, "beta": 109.94}, "sites": [["K", "2e", 0.2404, 0.25, 0.2254], ["Ag", "2e", 0.4261, 0.25, 0.8989], ["Hf", "2e", 0.8219, 0.25, 0.3454], ["Te", "2e", 0.4067, 0.25, 0.6268], ["Te", "2e", 0.7803, 0.25, 0.0597], ["Se", "2e", 0.9594, 0.25, 0.627]], "relaxed_in": "r²SCAN+rVV10", "starting_structure": "a calculated one from the Open Quantum Materials Database"}, "ground_state": {"method": "r²SCAN+rVV10", "program": "our DFT code", "energy_above_hull_meV_per_atom": 0, "magnetic_order": "none"}, "notes_on_the_results": {"notes": ["Charges from +1 to −1 were calculated, in a supercell of 48 atoms whose images lie 10.9 Å apart. There, at one mean-value k-point, away from Γ, VASP relaxed ten defect structures with PBEsol, and then, with r²SCAN+rVV10, the best at each charge that the defect held. A relaxation stops, often at its first step in the second functional, once it is predicted to gain under 4 meV more in the first or 8 meV in the second, and that gain is counted. One that runs out of steps may have up to 50 meV left. The size correction (after Kumagai and Oba) uses a static permittivity of 9 to 25 by axis, from our DFT code's perturbation theory with r²SCAN. That functional gives this crystal a direct gap of only 0.35 eV, so the permittivity is a rough one, from a coarse k-mesh that avoids the points of high symmetry.", "VASP then ran HSE06 on two of the defect's structures and on the perfect cell, with the atoms held. Those are the states that were stable in r²SCAN or might become so, and the hybrid hasn't tested any other charge. The valence-band top is the perfect cell's highest level, moved by r²SCAN's step from its k-point to the true top, and the gap of 0.6 eV is HSE06's by our DFT code. These values leave out spin–orbit coupling, which narrows the ground state's gap by 0.04 eV.", "As the Fermi level rises through the gap, the defect's charge goes from +1 to 0. (+1/0) is shallow: no deeper state of its electron was found, and a hydrogen-like model with a calculated band mass of 0.52 free-electron masses binds it by roughly 0.033 eV. No negative state was found to be stable in the gap.", "Counting from the valence-band top, the study from r²SCAN+rVV10's energies, in the same gap, has (+1/0) shallow, about 0.033 eV from the conduction-band bottom by a hydrogen-like model.", "At a charge of +1, it has 2 Hf at 2.15 to 2.24 Å and 1 K at 3.38 Å, where Se had 3 Hf at 2.73 Å and 2 K at 3.35 Å (of which 1 K is now 4.13 Å away and 1 Hf is now 3.51 Å away), and lies 0.8 Å off the site.", "At a charge of −1 the extra electrons spread widely from each of the search's usual starting structures that settled in PBEsol, whose conduction band lies too low. So four distorted starting structures were relaxed again at a k-point where that band lies 0.08 eV higher. None gave a settled structure with those electrons localised in the gap. A DX centre isn't ruled out."], "on_the_method": {"known_error": "Twenty donors' levels were 0.13 eV from measured ones on average, but the eight deeper than 0.1 eV were 0.3 off and the worst 1.2."}}, "run_times": {"this_property": ["Our DFT code, r²SCAN single point, 2 runs (12 atoms): 18 s (32 k-points) and 43 s (120 k-points) on 4 vCPUs (Intel Xeon).", "Our DFT code, r²SCAN single point with band energies, 2 runs (12 atoms, 72 k-points): 15 s (bands at 120 k-points) and 21 s (bands at 37 k-points) on 16 vCPUs.", "Our DFT code, r²SCAN single point with band energies (12 atoms, 70 k-points, bands at 4 k-points): 27 s on 4 vCPUs (Intel Xeon).", "Our DFT code, HSE06 single point with band energies, 2 runs (12 atoms, 48 k-points): 6.0 min (bands at 3 k-points) and 6.5 min (bands at 5 k-points) on 16 vCPUs (Intel Xeon).", "Our DFT code, HSE06 single point (12 atoms, 48 k-points): 2.9 min on 16 vCPUs (Intel Xeon).", "Our DFT code, r²SCAN DFPT permittivity and Born charges with their ground state (12 atoms, 30 k-points): 5.8 min on 16 vCPUs (Intel Xeon).", "Our DFT code, r²SCAN DFPT Γ-point phonons with their ground state (12 atoms, 30 k-points): 23 min on 16 vCPUs (Intel Xeon).", "pydefect, finite-size charge corrections, 10 runs: 2 to 3 s each on 4 vCPUs, summing to 23 s.", "Its runs, timed or not, include those on the perfect crystal, and the semilocal search for the defect's structures."]}}